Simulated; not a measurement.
{"formula": "CaCuHg2F8", "space_group": "P-1", "property": "magnetic ordering temperature, exchange couplings and magnons", "method": {"name": "r²SCAN+U (U = 3 eV on Cu) fit to collinear orders' energies, with a classical Monte Carlo", "program": "The DFT code and UppASD 6.0.2", "known_error": "Our tests had too few crystals with such spins to give its error."}, "notes": ["These values belong to the calculated collinear order, which may well not be the real one, and another order would have others.", "The couplings are from the energies of collinear orders, with the relaxed crystal held. 14 runs were made, in cells of up to 24 atoms. The k-meshes have 30 to 36 points.", "The Curie–Weiss temperature is much rougher than an ordering temperature, and can have the wrong sign where couplings compete.", "With the same couplings, quantum spins S would have mean-field and Curie–Weiss temperatures (S + 1)/S times as large as these classical ones.", "With a U the couplings and magnons may still be too strong. Classical spins order too low, which can hide that in the temperature.", "The values leave out spin–orbit coupling.", "The remaining notes are on the crystal's structure and ground state.", "In our tests on five chlorides and bromides, the gap in r²SCAN with a U was up to 1.5 eV too narrow. We have tested no fluoride, whose gap may be several eV too narrow.", "r²SCAN+U can choose the wrong magnetic order, or give one to a crystal that really has none."], "caution": "Some of these results are doubtful; see the notes after them.", "values": {"curie_temperature_K": null}, "structure": {"cell": {"a": 3.88, "b": 5.453, "c": 7.747, "alpha": 84.33, "beta": 89.11, "gamma": 85.9}, "sites": [["Ca", "1a", 0, 0, 0], ["Cu", "1b", 0, 0, 0.5], ["Hg", "2i", 0.491, 0.4718, 0.2563], ["F", "2i", 0.032, 0.3132, 0.7725], ["F", "2i", 0.0441, 0.1657, 0.2754], ["F", "2i", 0.4041, 0.7718, 0.479], ["F", "2i", 0.4979, 0.7593, 0.9804]], "relaxed_in": "r²SCAN+U (U = 3 eV on Cu)", "starting_structure": "a calculated one from the Alexandria database"}, "ground_state": {"method": "r²SCAN+U", "program": "dft", "energy_above_hull_meV_per_atom": 38, "magnetic_order": "ferromagnetic", "kind_of_order_is_decided_in_this_method": false}, "notes_on_the_results": {"notes": ["Without a U, this fit gave KCuF₃ five times its measured temperature, so with spins on Cu none of the figures below is given as a value.", "They are fitted to E = −Σ J e·e over pairs of unit vectors, so a positive J favours parallel spins. There are 4 couplings, out to 7.7 Å, which take in those of longer bonds. Of the couplings, 1 is too small to tell from none, and taken as none. The fit has no separate term for 2 bonds within that reach, the shortest at 6.91 Å, so their couplings are either missing or taken in by others. The fit misses the energies by 0.00 meV per spin, where those energies span 0.40 meV per spin. The spins are Cu 1.0 μB, by the orders' net moments.", "The chief couplings in meV, each with the first atom's number of such neighbours: Cu–Cu +0.18 (2 at 3.88 Å), −0.02 (2 at 6.46 Å), 0.00 (2 at 7.75 Å).", "All of one atom's couplings add up to: Cu +0.30 meV.", "Cooled in UppASD, the model ends in another collinear order, 0.05 meV per spin below this order. That gain is 24.6% of the cooled state's energy. In that state the Cu–Cu pairs at 6.46 Å that are parallel in this order have a mean cosine of −1.00, and the Cu–Cu pairs at 7.75 Å that are parallel in this order have a mean cosine of −1.00.", "In a classical Monte Carlo (UppASD) the cooled state orders at 0.61 K, against 1.6 K in mean field. That state isn't the collinear order that was calculated. The Curie–Weiss temperature is +1.2 K for these classical spins.", "The remaining notes are on the crystal's structure and ground state.", "The magnetic order is undecided, since the lowest states are too close to rank with confidence.", "The gap depends on the order: in r²SCAN+U and on the same k-points, another state, with opposed spins and no net moment, has a gap that is 0.09 eV wider."]}, "run_times": {"this_property": ["r²SCAN+U single point, 14 runs (24 atoms, spin-polarised): from 15 s (30 k-points) to 32 s (36 k-points) on 16 vCPUs (Intel Xeon), summing to 5.1 min.", "UppASD, classical Heisenberg Monte Carlo temperature scan with the model's ground state (1 spin and 3 couplings per cell, supercells of some thousands of spins): 23 s on 16 vCPUs (AMD EPYC).", "Together these used 88 vCPU-minutes."]}}